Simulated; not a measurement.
{"material": "amorphous Si₈₄Ca₁₆ oxynitride with 67% N", "family": "silicate glasses and oxynitrides", "design": {"base": "Si", "second": "Ca", "second_percent": 16, "third": null, "third_percent": 0, "fourth": null, "fourth_percent": 0, "nitrogen": 67}, "nominal_atomic_percent": {"Ca": 6.73, "N": 38.83, "O": 19.12, "Si": 35.32}, "method": "One cell of this glass, which learned potentials quenched from the melt and DFT then relaxed. One cell's values scatter about the glass's. Springs kept the hot anions from pairing. So fast a quench leaves more disorder than a real glass has, and the composition may really crystallise or unmix. VASP then calculated the cells in r²SCAN+rVV10 at one k-point, without spin. A cell counts as relaxed if no force is over 0.15 eV/Å. A learned potential proposes how the ions follow a strain or a field, and directions in which it slides are pinned. That can leave one cell's modulus a fifth too high. The moduli are Voigt's averages, an upper bound. Neighbours are counted within 1.32 times the cation's usual distance to its three nearest anions, and their means are over the cations. The mean bond length averages each kind of bond's median. The formation energy is from the elements' crystals and molecules, whose runs had their own cutoff and k-meshes, with no correction. The electrons' responses are plain r²SCAN's. The spectrum is of independent electrons on a finer mesh, with the empty bands raised by HSE06's shift. Tauc's line is fitted where α is 30,000 to 200,000 per cm, and no gap is given where it ends well below the cells' lowest transitions. The index is at 633 nm, from ε∞ in a finite field, with that spectrum's dispersion.", "check_against_measurements": {"summary": "Against measurements on dense films and bulk glasses of oxides and oxynitrides, this method's mean error, and its root-mean-square error in a change, were: density 1% low and 5% (45 cases); Young's modulus 18% low and 21% (29 cases); index 1% high and 3% (34 cases); dielectric constant κ 3% low and 37% (76 cases); Tauc gap 13% low and 23% (31 cases, and 1 with no value). Over amorphous materials of all sorts, they were 1% high and 2% for 50 bond lengths, and 1% high and 13% for 53 coordination numbers. No formation energy or thermal conductivity was compared.", "properties": {"density": {"bar": "met", "least_change_taken_as_resolved": "12%"}, "Young's modulus": {"bar": "missed, with an error in a change of 21% (23% among films), against a bar of 11% and 64% for predicting no change", "least_change_taken_as_resolved": "26%"}, "refractive index": {"bar": "missed, with an error in a change of 4.1% among films, against a bar of 3.5% and 19% for predicting no change", "least_change_taken_as_resolved": "7%"}, "dielectric constant κ": {"bar": "missed, with an error in a change of 37% (45% among films), against a bar of 15% and 90% for predicting no change", "least_change_taken_as_resolved": "45%"}, "Tauc gap": {"bar": "missed, with an error in a change of 23%, against a bar of 9% and 39% for predicting no change", "least_change_taken_as_resolved": "26%"}, "mean bond length": {"bar": "missed, with an error in a change of 2.7% among films, against a bar of 2% and 22% for predicting no change", "least_change_taken_as_resolved": "4%"}, "mean coordination number": {"bar": "missed, with an error in a change of 13% (15% among films), against a bar of 10% and 69% for predicting no change", "least_change_taken_as_resolved": "17%"}}}, "atoms_in_the_cell": {"Ca": 7, "N": 40, "O": 19, "Si": 36}, "density_g_per_cm3": 2.944, "youngs_modulus_gpa": 160.924, "mean_coordination": 4.302, "mean_bond_length_angstrom": 1.888, "formation_energy_ev_per_atom": -1.733, "bulk_modulus_gpa": 110.922, "shear_modulus_gpa": 63.95, "failures": [], "structure_from_the_learned_potential": {"cubic_cell_side_angstrom": 10.688, "positions_angstrom": {"Ca": [[5.092, 3.282, 8.018], [6.28, 6.869, 7.82], [1.001, 6.584, 3.877], [0.856, 2.408, 9.778], [7.605, 1.145, 9.973], [4.334, 1.964, 4.606], [5.682, 10.459, 7.32]], "N": [[3.175, 2.611, 6.55], [10.314, 9.933, 9.689], [3.462, 10.613, 6.092], [9.156, 1.777, 5.969], [4.028, 0.999, 8.552], [4.61, 10.304, 0.395], [2.17, 3.305, 2.234], [2.444, 1.282, 0.178], [1.144, 0.926, 7.789], [4.821, 7.507, 0.505], [2.975, 6.106, 2.379], [2.46, 9.51, 9.243], [9.937, 5.701, 5.538], [7.565, 5.377, 3.76], [5.82, 10.641, 3.119], [8.632, 0.125, 3.721], [7.639, 6.718, 1.288], [0.413, 3.384, 7.13], [9.423, 8.835, 1.647], [1.926, 5.311, 6.777], [0.186, 9.019, 7.406], [4.086, 4.603, 0.397], [10.605, 4.936, 2.546], [1.28, 5.017, 0.221], [3.229, 6.551, 9.328], [7.33, 8.335, 3.389], [9.569, 8.598, 4.885], [9.116, 7.623, 9.702], [10.351, 2.202, 3.361], [3.281, 7.834, 6.935], [9.118, 5.008, 10.552], [8.132, 9.023, 7.579], [8.068, 1.403, 1.502], [6.682, 4.143, 1.493], [6.264, 5.582, 9.757], [7.144, 2.458, 3.979], [4.963, 4.097, 3.81], [7.141, 9.307, 10.678], [5.311, 6.743, 3.049], [5.079, 8.662, 8.81]], "O": [[6.889, 9.532, 5.523], [1.214, 4.094, 4.665], [0.329, 0.13, 5.124], [3.662, 8.905, 2.448], [7.703, 4.167, 6.103], [5.993, 2.694, 9.996], [3.246, 0.723, 2.73], [1.702, 8.658, 5.023], [2.419, 3.932, 8.867], [4.634, 8.711, 4.771], [0.037, 0.53, 1.393], [3.343, 6.213, 4.853], [4.628, 2.315, 1.562], [10.211, 2.92, 0.807], [0.459, 6.07, 8.75], [4.682, 5.429, 7.062], [6.399, 1.906, 6.603], [7.616, 6.923, 5.947], [9.438, 1.823, 8.704]], "Si": [[10.267, 1.906, 7.334], [9.671, 1.764, 1.837], [7.308, 1.014, 2.97], [8.141, 8.511, 5.991], [3.268, 9.024, 5.679], [2.626, 4.76, 1.35], [2.934, 1.062, 7.236], [9.845, 6.175, 9.647], [3.438, 0.264, 9.949], [1.921, 5.458, 9.341], [4.233, 5.563, 3.651], [10.193, 9.941, 0.657], [6.578, 4.004, 3.26], [8.162, 8.121, 0.497], [4.366, 10.358, 2.098], [10.423, 4.561, 0.963], [0.295, 9.271, 5.668], [5.37, 3.401, 0.603], [8.308, 5.501, 5.304], [7.35, 5.295, 0.371], [1.015, 10.06, 8.531], [6.041, 9.243, 4.148], [9.479, 8.874, 8.497], [3.376, 6.16, 6.491], [9.823, 1.087, 4.558], [7.587, 2.554, 5.721], [0.701, 3.588, 3.218], [4.126, 7.406, 2.012], [3.452, 8.193, 8.616], [3.0, 1.923, 1.595], [6.993, 6.74, 2.875], [0.438, 4.713, 6.028], [4.678, 6.04, 10.288], [8.839, 9.16, 3.357], [2.138, 3.666, 7.244], [5.509, 8.942, 10.437]]}}, "structure_relaxed_by_dft": {"cubic_cell_side_angstrom": 10.674, "positions_angstrom": {"Ca": [[5.105, 3.283, 8.011], [6.346, 6.869, 7.85], [0.96, 6.588, 3.846], [0.862, 2.418, 9.765], [7.578, 1.152, 9.962], [4.337, 1.939, 4.576], [5.71, 10.437, 7.334]], "N": [[3.197, 2.6, 6.522], [10.306, 9.919, 9.672], [3.464, 10.6, 6.065], [9.15, 1.775, 5.961], [4.038, 0.988, 8.536], [4.602, 10.286, 0.396], [2.158, 3.303, 2.229], [2.435, 1.277, 0.165], [1.152, 0.933, 7.777], [4.807, 7.485, 0.504], [2.954, 6.093, 2.369], [2.459, 9.498, 9.229], [9.926, 5.716, 5.553], [7.551, 5.37, 3.773], [5.804, 10.636, 3.115], [8.624, 0.128, 3.716], [7.629, 6.696, 1.295], [0.429, 3.381, 7.11], [9.423, 8.81, 1.65], [1.942, 5.305, 6.824], [0.19, 9.018, 7.386], [4.072, 4.59, 0.392], [10.586, 4.943, 2.521], [1.275, 5.003, 0.174], [3.22, 6.541, 9.302], [7.318, 8.331, 3.382], [9.559, 8.587, 4.879], [9.096, 7.619, 9.694], [10.339, 2.216, 3.364], [3.268, 7.835, 6.92], [9.084, 4.991, 10.526], [8.114, 9.005, 7.575], [8.057, 1.412, 1.505], [6.658, 4.129, 1.508], [6.25, 5.558, 9.754], [7.13, 2.459, 3.996], [4.945, 4.086, 3.823], [7.132, 9.292, 0.006], [5.294, 6.727, 3.053], [5.076, 8.637, 8.804]], "O": [[6.867, 9.521, 5.524], [1.219, 4.153, 4.646], [0.342, 0.126, 5.098], [3.645, 8.89, 2.441], [7.707, 4.164, 6.123], [5.972, 2.679, 9.996], [3.207, 0.709, 2.722], [1.705, 8.639, 4.996], [2.454, 3.896, 8.853], [4.626, 8.686, 4.752], [0.032, 0.531, 1.401], [3.311, 6.19, 4.853], [4.604, 2.306, 1.578], [10.211, 2.916, 0.8], [0.427, 6.055, 8.721], [4.709, 5.453, 7.06], [6.408, 1.902, 6.629], [7.607, 6.918, 5.948], [9.427, 1.837, 8.699]], "Si": [[10.26, 1.908, 7.326], [9.662, 1.774, 1.837], [7.301, 1.021, 2.972], [8.135, 8.509, 5.982], [3.268, 9.011, 5.658], [2.607, 4.753, 1.326], [2.949, 1.055, 7.216], [9.794, 6.159, 9.607], [3.434, 0.259, 9.931], [1.91, 5.445, 9.251], [4.209, 5.549, 3.651], [10.186, 9.926, 0.657], [6.56, 4.001, 3.275], [8.152, 8.1, 0.509], [4.353, 10.345, 2.095], [10.406, 4.563, 0.933], [0.302, 9.255, 5.654], [5.349, 3.394, 0.618], [8.298, 5.498, 5.31], [7.337, 5.273, 0.383], [1.018, 10.053, 8.518], [6.031, 9.234, 4.14], [9.474, 8.863, 8.487], [3.388, 6.166, 6.491], [9.814, 1.088, 4.55], [7.585, 2.55, 5.729], [0.697, 3.604, 3.21], [4.114, 7.389, 2.011], [3.446, 8.183, 8.601], [2.973, 1.916, 1.591], [6.978, 6.73, 2.878], [0.449, 4.726, 6.033], [4.66, 6.025, 10.262], [8.83, 9.148, 3.349], [2.157, 3.642, 7.231], [5.5, 8.923, 10.43]]}}, "run_times": ["melt and quench on the learned potential PET-MAD-S 1.6 (with VASP's single points, to correct its pressure), 6 runs (98 to 102 atoms): 2,700 to 7,449 s each on 4 vCPUs (AMD EPYC, Intel Xeon).", "r²SCAN+rVV10 relaxation in VASP, 6 runs (98 to 102 atoms): 223 to 643 s each on 16 vCPUs (AMD EPYC, Intel Xeon).", "r²SCAN response to a field in VASP, 4 runs (98 to 102 atoms): 677 to 1,265 s each on 16 vCPUs (AMD EPYC, Intel Xeon).", "r²SCAN+rVV10 force constants in VASP, 4 runs (98 to 102 atoms): 488 to 592 s each on 16 vCPUs (AMD EPYC, Intel Xeon).", "r²SCAN+rVV10 elastic constants in VASP, 6 runs (98 to 102 atoms): 492 to 948 s each on 16 vCPUs (AMD EPYC, Intel Xeon).", "HSE06 levels in VASP, 4 runs (98 to 102 atoms): 103 to 168 s each on 16 vCPUs (AMD EPYC, Intel Xeon).", "r²SCAN optical spectrum in VASP, 4 runs (98 to 102 atoms): 496 to 643 s each on 16 vCPUs (AMD EPYC, Intel Xeon)."]}